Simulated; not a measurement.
{"molecule": "TaF2(OH)", "what": "The cross section and rate for the ionisation of difluoro(hydroxo)tantalum by electrons, with its polarisability, in the gas", "formula": "HF2OTa", "ligands": {"OH": "hydroxo"}, "about": "Each species is calculated as one molecule in vacuum, in its lowest form found. Molecules are chosen to fill series, and some have never been made.", "series": ["The ions of MF2(OH), in the gas", "The ions of TaF2X, in the gas", "The ions of TaFₙ(OH), in the gas", "The ions of TaF₃₋ₙ(OH)ₙ, in the gas"], "method": {"structure": "The lowest form found of the neutral, a singlet, from starts that the learned potential OrbMol-v2 proposed. It was relaxed in ωB97X-D3(BJ), in PySCF.", "cross_section": "The binary-encounter-Bethe (BEB) model of Kim and Rudd (Phys. Rev. A 50, 3954), a formula with no fitted constant, on the binding and kinetic energies of Hartree–Fock orbitals from PySCF 2.15.1. Those are in def2-TZVP. The level with the largest share (100%) of the orbital that ωB97X-D3(BJ)'s ion lacks is moved to ωB97M-V's vertical ionisation energy, as is any that lies above that, and the others keep Hartree–Fock's energies, which are often too deep. The rates depend strongly on those levels, so they're rougher than the peak. It's the total over all the ions that a collision gives, but leaves out excitation followed by autoionisation. Orbitals of like energies are listed together. Atoms beyond Ne have that basis uncontracted, and SBKJC core potentials, after Huo and Kim (Chem. Phys. Lett. 319, 576). Ionisation from those cores is left out.", "on_G₀W₀'s_levels": "The same sum, on ωB97X-D3(BJ)'s orbitals in that basis, with their binding energies from PySCF's G₀W₀ (density-fitted, by analytic continuation), and with no level moved. Each estimates a band of the photoelectron spectrum, without spin–orbit coupling, though beyond about 20 eV a real band often breaks up into satellites. Levels that DFT puts deeper than 40 eV only keep DFT's energies, and are marked so. A level's make-up is Löwdin's, in the free atoms' orbitals.", "dipole_and_polarisability": "ωB97M-V without its VV10 term, in PySCF, with all electrons in x2c-TZVPPall and diffuse functions. The polarisability is the electronic part alone, from the dipole in small static fields."}, "checks_against_measurements": ["On 1 measured peak cross section of a transition metal's compound, BEB on Hartree–Fock's levels is off by 0.30 Å² (2.0%), but that is too few to judge. BEB on G₀W₀'s levels is off by 9.7%.", "The rates, and the cross sections away from the peak, aren't checked.", "On 23 measured first photoelectron bands of transition metals' compounds (mostly closed shells), G₀W₀ is off by a mean of 0.25 eV (2.6%) and at most 0.7 eV, which passes the limit of 5% that was set beforehand. Their deeper levels aren't checked.", "On 16 measured polarisabilities (of hydrides, halides, three metallocenes and OsO4), ωB97M-V is off by a mean of 0.31 Å³ (3.6%), which passes the limit of 6% that was set beforehand, as do its trends. It had no case like this one, so this counts as unchecked."], "vertical_ionisation_energy_eV": {"ωB97M-V": 7.68, "PBE0-D3(BJ)": 7.51, "r²SCAN-D4": 7.37, "B2GP-PLYP-D3(BJ)": 7.57, "CCSD(T)": 7.64}, "Hartree–Fock_orbitals_[binding_eV,kinetic_eV,electrons]": [[7.9, 28.9, 2, "moved to the ionisation energy"], [15.2, 58.5, 4], [17.6, 81.7, 6], [17.9, 79.1, 2], [18.9, 79.8, 4], [20.6, 56.6, 2], [36.5, 75.6, 2], [42.1, 105.3, 4], [50.3, 46.7, 2], [51.8, 47.9, 4], [89.9, 36.0, 2], [560.5, 794.3, 2], [715.4, 1013.4, 4]], "BEB_cross_section_Å²": {"8 eV": 0.0832, "10 eV": 0.626, "12 eV": 1.11, "15 eV": 1.67, "20 eV": 2.81, "30 eV": 5.06, "50 eV": 7.07, "70 eV": 7.81, "100 eV": 7.98, "200 eV": 6.89, "500 eV": 4.38, "1000 eV": 2.74}, "its_peak": {"eV": 92, "Å²": 7.99}, "BEB_rate_coefficient_for_Maxwellian_electrons_m³_per_s": {"kT = 2 eV": {"value": 6e-16, "with_the_methods'_highest_and_lowest_ionisation_energies": [6e-16, 7.4e-16]}, "kT = 3 eV": {"value": 3e-15, "with_the_methods'_highest_and_lowest_ionisation_energies": [3e-15, 3.5e-15]}, "kT = 5 eV": {"value": 1.3e-14, "with_the_methods'_highest_and_lowest_ionisation_energies": [1.3e-14, 1.5e-14]}, "kT = 10 eV": {"value": 5.6e-14, "with_the_methods'_highest_and_lowest_ionisation_energies": [5.6e-14, 5.9e-14]}}, "on_G₀W₀'s_levels": {"G₀W₀_levels_[binding_eV,kinetic_eV,electrons,make-up]": [[7.2, 27.7, 2, "58% Ta 5d, 40% Ta 6s"], [13.7, 60.9, 4, "86% O 2p"], [15.5, 82.8, 6, "93% F 2p"], [15.8, 79.1, 2, "89% F 2p"], [16.7, 79.3, 4, "80% F 2p"], [19.0, 57.3, 2, "67% O 2p"], [31.7, 76.4, 2, "74% O 2s"], [36.2, 107.7, 4, "88% F 2s"], [45.7, 46.9, 2, "100% Ta 5p", "DFT's"], [47.0, 46.7, 4, "94% Ta 5p", "DFT's"], [80.8, 36.5, 2, "98% Ta 5s", "DFT's"], [524.2, 793.8, 2, "100% O 1s", "DFT's"], [674.0, 1012.9, 4, "100% F 1s", "DFT's"]], "BEB_cross_section_Å²": {"8 eV": 0.245, "10 eV": 0.881, "12 eV": 1.42, "15 eV": 2.14, "20 eV": 3.81, "30 eV": 6.36, "50 eV": 8.57, "70 eV": 9.32, "100 eV": 9.39, "200 eV": 7.99, "500 eV": 5.01, "1000 eV": 3.12}, "its_peak": {"eV": 87, "Å²": 9.44}, "BEB_rate_coefficient_for_Maxwellian_electrons_m³_per_s": {"kT = 2 eV": 8.7e-16, "kT = 3 eV": 4.1e-15, "kT = 5 eV": 1.7e-14, "kT = 10 eV": 7.1e-14}, "agreement": "Its first level, at 7.22 eV, is 5% below ωB97M-V's vertical ionisation energy without its spin–orbit shift. Its peak is 18% above that on Hartree–Fock's levels, and its rate at kT = 3 eV is 36% above theirs."}, "in_ωB97M-V": {"dipole_moment_D": 2.77, "mean_polarisability_Å³": 8.19}, "atoms_in_ωB97X-D3(BJ)_Å": "Ta 0.000 0.000 0.000; F -0.547 -1.698 0.508; F -1.209 1.407 0.045; O 1.736 0.280 -0.543; H 2.636 0.432 -0.816", "run_times": ["ωB97X-D3(BJ) relaxations of a neutral species, with its vibrations, and its single points in four functionals and with spin–orbit coupling, and its ions at that structure, its Hartree–Fock orbitals and its dipole in small fields, in PySCF (5 atoms): 907 s on 4 vCPUs (AMD EPYC).", "a repeat of a neutral's Hartree–Fock orbitals, in PySCF (5 atoms): 8 s on 16 vCPUs (AMD EPYC).", "ωB97X-D3(BJ) single points of a neutral and its cation, with the neutral's Hartree–Fock orbitals and G0W0 levels, in PySCF (5 atoms): 15 s on 4 vCPUs (AMD EPYC)."]}